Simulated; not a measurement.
{"formula": "K2PbNb2O7", "space_group": "I4/mmm", "property": "Bader charges", "method": {"name": "r²SCAN, with Bader's analysis of the density", "program": "our DFT code", "known_error": "In our tests on over 100 crystals, our DFT code's and VASP's mean charges of an element differed by 0.01 e in the median, and by about 0.3 e at most, in perchlorates, where our DFT code's match a calculation with all the electrons."}, "notes": ["Sites are numbered by element in the order of the structure's list, and are given only where an element's atoms differ by 0.05 e or more.", "A Bader charge is not an oxidation state: in a salt it's usually smaller, and in an alloy it also counts how the atoms share the space.", "Our own script averages the atoms' charges, and gives any maximum of the density on a bond between two like atoms of a non-metal or metalloid to those atoms.", "The values leave out spin–orbit coupling.", "The remaining notes are on the crystal's structure and ground state.", "The gap in r²SCAN is typically 20 to 30% too narrow, by our tests."], "values": {"mean_charges_e": {"K": 0.85, "Pb": 1.46, "Nb": 2.85, "O": -1.27}, "charges_of_unlike_sites_e": {"O1": -1.33, "O2": -1.21, "O3": -1.28}, "mean_basin_volumes_Å3": {"K": 19.1, "Pb": 19.1, "Nb": 8.9, "O": 14.1}}, "structure": {"cell": {"a": 4, "c": 21.764}, "sites": [["K", "4e", 0, 0, 0.1918], ["Pb", "2a", 0, 0, 0], ["Nb", "4e", 0, 0, 0.4019], ["O", "2b", 0, 0, 0.5], ["O", "4e", 0, 0, 0.3174], ["O", "8g", 0, 0.5, 0.0905]], "relaxed_in": "r²SCAN", "starting_structure": "a calculated one from the Alexandria database"}, "ground_state": {"method": "r²SCAN", "program": "our DFT code", "energy_above_hull_meV_per_atom": 30, "magnetic_order": "none"}, "run_times": {"this_property": ["Our DFT code, r²SCAN single point with Bader charges (12 atoms, 243 k-points): 16 s on 4 vCPUs (Intel Xeon)."]}}